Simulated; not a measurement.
{"material": "amorphous Si₇₅P₁₁Mg₈K₆ oxide", "nominal_atomic_percent": {"K": 2.08, "Mg": 2.77, "O": 65.34, "P": 3.81, "Si": 26.0}, "how_its_cells_were_made": "The learned potential PET-MAD-S 1.6 cooled 6 melts of about 100 atoms (starting temperature 4200 to 4500 K) at 93 to 99 K/ps, with its pressure corrected to DFT's, to 45% of their starting temperature, and then to 300 K in a few ps. VASP, in r²SCAN+rVV10 without spin, then relaxed each glass's atoms and volume at 0 K. Springs kept the hot anions from pairing. So fast a quench leaves more disorder than a real glass has, and the composition may really crystallise or unmix.", "cell": "Number 5 of 6. One cell's values scatter about the glass's.", "atoms_in_the_cell": {"K": 3, "Mg": 3, "O": 64, "P": 3, "Si": 26}, "structure": {"method": "A learned potential's quench, last relaxed in r²SCAN+rVV10 by our DFT code.", "cubic_cell_side_angstrom": 11.382, "positions_angstrom": {"K": [[4.07, 10.81, 8.78], [5.17, 6.46, 4.7], [4.53, 10.3, 3.85]], "Mg": [[6.54, 1.4, 10.25], [0.82, 0.69, 10.68], [8.48, 3.69, 9.21]], "O": [[3.9, 3.61, 0.29], [7.31, 2.75, 3.67], [6.67, 11.0, 9.54], [3.59, 6.59, 7.28], [0.27, 7.57, 10.11], [10.21, 4.24, 9.94], [10.03, 5.68, 6.09], [5.93, 6.63, 0.05], [2.55, 2.86, 6.45], [6.41, 3.38, 1.22], [5.5, 6.58, 8.91], [6.13, 8.8, 5.11], [9.17, 10.1, 9.22], [7.98, 7.33, 6.38], [9.82, 7.23, 8.18], [0.19, 9.99, 11.35], [7.31, 8.36, 9.72], [8.68, 9.64, 5.22], [10.7, 11.33, 4.52], [4.87, 8.75, 10.43], [7.16, 4.97, 4.86], [4.03, 10.42, 1.05], [4.82, 5.34, 2.03], [1.93, 5.35, 5.75], [0.01, 9.39, 8.38], [5.16, 4.51, 7.23], [3.24, 6.05, 0.01], [1.52, 9.98, 3.93], [4.15, 7.92, 1.48], [11.09, 0.37, 9.15], [7.27, 9.63, 7.4], [8.42, 2.04, 10.47], [10.96, 4.52, 1.13], [9.54, 0.02, 0.51], [10.0, 11.02, 7.05], [10.98, 2.17, 0.0], [2.66, 0.65, 10.85], [9.02, 3.3, 5.37], [10.18, 9.27, 2.13], [6.59, 2.8, 8.77], [2.79, 0.31, 6.73], [2.22, 7.94, 5.51], [0.79, 7.79, 1.26], [3.07, 1.15, 2.07], [2.46, 8.88, 10.91], [8.19, 5.08, 7.92], [3.96, 1.55, 4.83], [8.43, 4.66, 2.11], [1.63, 1.26, 4.03], [0.26, 0.08, 2.1], [1.44, 4.05, 10.74], [3.52, 4.71, 9.22], [11.22, 9.12, 5.78], [1.03, 7.02, 7.68], [9.87, 6.72, 2.06], [2.3, 3.55, 3.9], [8.82, 2.16, 1.67], [0.16, 3.5, 5.68], [0.29, 7.64, 3.74], [4.43, 2.94, 2.89], [10.53, 4.73, 3.68], [4.65, 1.87, 7.24], [5.16, 1.23, 0.2], [6.73, 2.74, 6.06]], "P": [[3.43, 1.56, 6.29], [10.42, 10.6, 8.48], [7.51, 3.55, 5.0]], "Si": [[3.75, 0.65, 0.64], [0.72, 0.03, 3.67], [11.27, 7.74, 8.55], [9.4, 1.63, 0.25], [1.0, 8.68, 4.75], [8.91, 6.27, 7.17], [10.96, 7.84, 2.32], [5.83, 3.03, 7.41], [5.96, 7.57, 10.1], [10.65, 10.52, 1.24], [7.52, 9.82, 8.97], [11.22, 3.85, 11.06], [7.43, 8.81, 5.98], [10.09, 10.27, 5.58], [3.06, 2.1, 3.44], [2.15, 6.7, 6.58], [4.87, 3.72, 1.6], [2.97, 4.57, 10.75], [10.27, 4.37, 5.23], [4.55, 6.45, 0.91], [9.96, 5.12, 2.23], [7.72, 3.23, 2.15], [4.45, 5.58, 8.22], [1.71, 3.79, 5.37], [0.94, 8.52, 11.22], [3.88, 9.04, 0.31]]}}, "density": {"method": "The volume that VASP's r²SCAN+rVV10 gave after the learned potential's quench.", "known_error": "It was 4% from the measured density (root mean square) in 45 oxide glasses and dense films.", "g_per_cm3": 2.29}, "thermal_conductivity": {"method": "Calculated by the harmonic theory of Allen and Feldman, in r²SCAN+rVV10 without spin, by our plane-wave PAW DFT code. That relaxed the cell's atoms again at its volume, to 0.003 eV/Å, and found its force constants by perturbation theory, at 500 eV and Γ. They were interpolated to 4×4×4 wavevectors, with the long-ranged forces of the Born charges. A mode's diffusivity sums its couplings to the others by the heat flux, and we gave that sum's delta function a Gaussian's standard deviation of 1.5 meV, which is four spacings of the lower half of the modes. The modes have Bose–Einstein statistics, and the structure is frozen at every temperature. Anharmonicity, the long free paths of sound waves, any electrons' heat and a film's interfaces are left out.", "known_error": "It usually reads low, and it failed its check on films. For about 55 bulk oxide glasses at room temperature, it gave a median 0.8 of the measured value, and 0.65 to 1.1 for eight in ten. About a quarter of those were measured as diffusivities, which we multiplied by our own heat capacities. For 19 oxide and nitride films the median was 0.8 too, but that range was 0.5 to 1.6, and it predicted the changes between one laboratory's films no better than assuming none. In–Zn and In–Ga–Zn oxides read 0.45 to 0.75, and no oxide of Hf or Zr could be checked. Other temperatures are nearly unchecked, and the cold values can be much lower still, as Si₃N₄'s was at 100 K.", "at_300_k_w_per_m_k": 0.789, "along_x_y_and_z_at_300_k_w_per_m_k": [0.799, 0.75, 0.818], "by_temperature_w_per_m_k": {"100 K": 0.402, "150 K": 0.551, "200 K": 0.655, "250 K": 0.731, "300 K": 0.789, "400 K": 0.87, "500 K": 0.921, "600 K": 0.955}}, "dielectric_response": {"method": "Perturbation theory in r²SCAN+rVV10 by our DFT code, on a shifted 2×2×2 mesh, with the ions' part from the harmonic modes at Γ. One soft mode can dominate that part in a cell.", "known_error": "These weren't themselves checked against measurements. In 356 oxide cells both constants were a median 2% above those of a method in VASP, whose static constant erred by about 25% against measured oxides. That one was 1.6 to 1.8 times too high for five of nine films with much La or Zr, and only 0.4 to 0.6 of the four highest measured constants, those of Nb₂O₅, SrTa₂O₆, LaLuO₃ and a bismuth borate.", "electronic_dielectric_constant": 2.19, "static_dielectric_constant": 4.55, "mean_born_charges_e": {"K": 1.19, "Mg": 2.01, "O": -1.6, "P": 3.39, "Si": 3.17}}, "run_times": ["r²SCAN+rVV10 relaxation, perturbation theory with a field and Allen–Feldman sums in our DFT code (99 atoms): 488 s on 16 vCPUs (AMD EPYC)."]}